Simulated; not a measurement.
{"formula": "Li2PtH2", "space_group": "Immm", "property": "electric field gradients and quadrupole couplings", "method": {"name": "r²SCAN", "program": "dft", "known_error": "In our tests on 74 crystals, 83 quadrupole couplings of various elements lay typically 10% from the measured ones, and within 25% four times in five, though small ones can be far off."}, "notes": ["The gradients are for atoms at rest. Vzz is the tensor's principal value of largest size. A coupling is the size of eQVzz/h, for the isotope's tabulated quadrupole moment Q (Stone, IAEA, INDC(NDS)-0833, 2021).", "Spin–orbit coupling is left out, which can move the gradients at and beside Pt. In our tests it moved some heavy elements' by next to nothing, and Bi's in Bi₂Se₃ by over half.", "Our tests had no ²H."], "caution": "Some of these results are doubtful; see the notes after them.", "values": {"sites": {"Li": {"Vzz_1e21_V_per_m2": -0.05, "asymmetry": 0.66, "Vzz_axis": "along b", "isotope": "7Li", "quadrupole_coupling_size_MHz": 0.048, "highest_NQR_line_MHz": 0.026}, "Pt": {"Vzz_1e21_V_per_m2": null}, "H": {"Vzz_1e21_V_per_m2": 1.35, "asymmetry": 0.03, "isotope": "2H", "quadrupole_coupling_size_MHz": 0.093, "highest_NQR_line_MHz": 0.071}}}, "structure": {"cell": {"a": 3.02, "b": 3.241, "c": 10.052}, "sites": [["Li", "4i", 0, 0, 0.3619], ["Pt", "2a", 0, 0, 0], ["H", "4i", 0, 0, 0.1641]], "relaxed_in": "r²SCAN", "starting_structure": "a calculated one from the Materials Project"}, "ground_state": {"method": "r²SCAN", "program": "dft", "energy_above_hull_meV_per_atom": 0, "magnetic_order": "none"}, "notes_on_the_results": {"notes": ["In 10²¹ V/m², Vzz comes out as −34.0 (asymmetry 0.44) at Pt. That isn't given as a value, since this run lacks the harder PAW data that we use for that element.", "At H, a coarser mesh of k-points may change the gradient by up to a quarter, or by 0.04 × 10²¹ V/m² where it is small."]}, "run_times": {"this_property": ["r²SCAN single point with electric field gradients (5 atoms, 8,192 k-points): 7 s on 16 vCPUs (AMD EPYC).", "r²SCAN single point with electric field gradients (5 atoms, 3,840 k-points): 16 s on 4 vCPUs (AMD EPYC).", "Together these used 2.9 vCPU-minutes."]}}